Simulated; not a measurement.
{"material": "amorphous Sc₀.₈Ho₀.₂O₁.₀₉N₀.₂₇ on monolayer WSe₂", "family": "amorphous insulators on monolayer channels", "design": {"channel": "WSe2", "host": "Sc", "guest": "Ho", "share": 0.2, "nitrogen": 0.2}, "what": "one periodic stack of amorphous Sc₀.₈Ho₀.₂O₁.₀₉N₀.₂₇ and monolayer WSe₂, with two interfaces", "formula": "Ho11Sc43W12H8N16O61Se24", "method": "A stack is periodic, with one perfect trigonal prismatic sheet of 12 formula units between the two faces of a film of the insulator. The film was melted and quenched alone by the learned potential PET-MAD, with every mass set to 25 u, and four hydrogens on each face, which extra anions balance (two H₂O in an oxide). Restraints kept it within 21 Å, the anions apart, and each hydrogen on an anion near its face. That potential, with D3's dispersion, laid the sheet on the film and set the stack's height. Then r²SCAN+rVV10 relaxed its atoms for up to about eight steps at Γ, and r²SCAN at one other k-point lined up the sheet and the film's middle by the potentials at their atoms. The insulator's edges are medians over 6 cells of the glass alone, which PET-MAD quenched and r²SCAN relaxed. They are from PBE0 with 1/ε∞ of exact exchange, in one snapshot of PET-MAD's zero-point and 300 K vibrations. The sheet is cut from the 2H crystal, as r²SCAN+rVV10 relaxes that. Its edges are the free sheet's in HSE06, each moved as spin–orbit coupling moves r²SCAN's. The code is our DFT code, but for the crystal, the spin–orbit shifts and the glass's ε∞, which are VASP's.", "check_against_measurements": {"summary": "This method failed its check, against 20 barriers for holes by photoemission on MoS₂ and WS₂ of one or more layers. A change of insulator was 1.31 eV off (root mean square), where 0.5 was allowed and predicting no change gives 1.28. The values were 1.0 eV off, and the worst, one each of TiO₂ and ZnO, 2.5 eV. Three changes of channel on silica were 0.95 eV off, against 0.57. Six conduction edges by internal photoemission were from 0.4 eV too low to 1.4 eV too high. These figures are from before hydrogen was tethered to the anions in the melt. The channel's gap, which the barrier for electrons subtracts, is unchecked, as are the density, the permittivity and the bonds.", "properties": {}}, "known_limit": "Where our DFT code holds a lanthanide's 4f shell in the core, it uses pslibrary's PAW files with an added f projector. That projector was set by agreement with VASP, so a repeat in VASP isn't wholly independent.", "caveats": ["The barriers rest on the dipoles of the film's faces, which the potential and the assumed amount of hydrogen set, and the standard errors leave that out. The potential feels no long-range field, and nothing keeps a film unpolarised. So a stack's barriers are for the film's middle, between faces whose own can differ by 2 eV. An insulator that is grown on a sheet may meet it quite differently, and its screening of the sheet's gap isn't included.", "A stack has a gap if r²SCAN gives it over 0.3 eV at its one k-point. The others are averaged in, and the mean is unsound if they are the majority.", "The learned potential treated Ho as Y. DFT has Ho with its 4f shell in the core, so the edges leave out any 4f levels.", "By our own rule, a cell is partly crystallised if its cations' strongest Bragg peak is over half a perfect crystal's. Glassy ones have 0.15 to 0.4 of it, and some lie between.", "The hybrid's gaps of these glasses can miss those of real films by about 2 eV either way. Silica's is 9.9 eV against a measured 8.9 (Afanas'ev and Stesmans, 2000).", "The quick quench leaves defects in some films, such as molecules of water, or silicon with under four anions."], "this_stack": {"electron_barrier_ev": 1.735, "hole_barrier_ev": 0.948, "r2scan_gap_at_one_k_point_ev": 1.896}, "mean_of_all_stacks": {"electron_barrier_ev": 2.282, "hole_barrier_ev": 0.401, "percent_with_a_gap": 100.0}, "partly_crystallised": false, "strongest_bragg_peak_of_the_cations": 0.185, "closest_pair_across_without_hydrogen": {"atoms": "Se–O", "angstrom": 2.77}, "hydrogens_on_no_anion": 0, "oxygens_with_two_or_more_hydrogens": 0, "quench_ps": 14.4, "structure_from_learned_potential": {"lattice_angstrom": [[11.424, 0.0, 0.0], [-5.712, 9.894, 0.0], [0.0, 0.0, 24.386]], "sites_fractional": [["W", 0.183, 0.6363, 0.0597], ["Se", 0.85, 0.3053, 0.9928], ["Se", 0.8544, 0.3093, 0.1299], ["W", 0.3518, 0.9735, 0.0616], ["Se", 0.0172, 0.6402, 0.9923], ["Se", 0.0182, 0.6377, 0.1287], ["W", 0.1856, 0.1399, 0.0615], ["Se", 0.8522, 0.8087, 0.9945], ["Se", 0.8513, 0.8037, 0.1311], ["W", 0.3518, 0.4721, 0.0594], ["Se", 0.0173, 0.1376, 0.9937], ["Se", 0.0213, 0.1431, 0.1306], ["W", 0.5198, 0.8055, 0.062], ["Se", 0.1838, 0.4714, 0.9909], ["Se", 0.1861, 0.4712, 0.1269], ["W", 0.5183, 0.3077, 0.0611], ["Se", 0.1851, 0.9723, 0.9933], ["Se", 0.1852, 0.973, 0.1302], ["W", 0.6848, 0.6398, 0.0614], ["Se", 0.3513, 0.3044, 0.992], ["Se", 0.3518, 0.3079, 0.1292], ["W", 0.8548, 0.9733, 0.0643], ["Se", 0.5197, 0.6415, 0.9922], ["Se", 0.5163, 0.637, 0.1293], ["W", 0.6866, 0.1418, 0.0629], ["Se", 0.3533, 0.8064, 0.9939], ["Se", 0.3487, 0.8014, 0.1278], ["W", 0.8506, 0.4729, 0.0607], ["Se", 0.5196, 0.1403, 0.9941], ["Se", 0.5183, 0.1416, 0.1296], ["W", 0.0179, 0.8062, 0.0618], ["Se", 0.6846, 0.4739, 0.9926], ["Se", 0.6849, 0.473, 0.1294], ["W", 0.0182, 0.3061, 0.0604], ["Se", 0.6914, 0.975, 0.9972], ["Se", 0.6842, 0.9732, 0.1316], ["O", 0.9145, 0.0095, 0.6672], ["Sc", 0.3129, 0.8907, 0.5034], ["O", 0.448, 0.7135, 0.4168], ["O", 0.0658, 0.0818, 0.7608], ["O", 0.1625, 0.5492, 0.2295], ["Ho", 0.304, 0.9765, 0.6297], ["Sc", 0.5756, 0.9695, 0.277], ["N", 0.7444, 0.0087, 0.4756], ["O", 0.0067, 0.2245, 0.28], ["Sc", 0.6974, 0.6086, 0.402], ["O", 0.7952, 0.4986, 0.3946], ["Sc", 0.5785, 0.2903, 0.5601], ["N", 0.1628, 0.8757, 0.5526], ["O", 0.8923, 0.2849, 0.6341], ["O", 0.6981, 0.1714, 0.2793], ["O", 0.2636, 0.3976, 0.3199], ["O", 0.3936, 0.8792, 0.8017], ["Sc", 0.1259, 0.1826, 0.3242], ["Sc", 0.0643, 0.2241, 0.8068], ["Sc", 0.4201, 0.3448, 0.3231], ["Sc", 0.5667, 0.0669, 0.8172], ["O", 0.5765, 0.4062, 0.4897], ["N", 0.7603, 0.4642, 0.5732], ["O", 0.9474, 0.5306, 0.7875], ["Sc", 0.8857, 0.8134, 0.668], ["N", 0.4762, 0.6967, 0.7962], ["Sc", 0.4936, 0.0818, 0.3979], ["O", 0.7112, 0.184, 0.3905], ["Sc", 0.2917, 0.959, 0.762], ["O", 0.7294, 0.0477, 0.8008], ["O", 0.6428, 0.9222, 0.6952], ["O", 0.2384, 0.2077, 0.3958], ["O", 0.7126, 0.0187, 0.5937], ["Sc", 0.3186, 0.7883, 0.389], ["Sc", 0.0958, 0.4444, 0.5195], ["Ho", 0.1516, 0.9582, 0.4112], ["O", 0.939, 0.2397, 0.7495], ["Sc", 0.3262, 0.5267, 0.3841], ["O", 0.5061, 0.2559, 0.3719], ["O", 0.4825, 0.9434, 0.4563], ["Sc", 0.6084, 0.0241, 0.5267], ["O", 0.2971, 0.9537, 0.3564], ["O", 0.6729, 0.2774, 0.8076], ["O", 0.2146, 0.6775, 0.8774], ["Sc", 0.8385, 0.8634, 0.3349], ["Sc", 0.7766, 0.4354, 0.4765], ["Sc", 0.8279, 0.8849, 0.49], ["N", 0.4071, 0.8083, 0.5634], ["O", 0.2305, 0.4552, 0.4558], ["Sc", 0.405, 0.7697, 0.8619], ["N", 0.8879, 0.7078, 0.8584], ["O", 0.9782, 0.2025, 0.3949], ["O", 0.0888, 0.5572, 0.6747], ["Sc", 0.1074, 0.4327, 0.291], ["Sc", 0.1132, 0.2234, 0.4534], ["Ho", 0.2323, 0.9793, 0.2751], ["Sc", 0.8478, 0.1786, 0.3276], ["O", 0.9472, 0.0332, 0.8543], ["O", 0.5175, 0.1042, 0.5949], ["Ho", 0.7098, 0.3439, 0.3268], ["Sc", 0.6846, 0.5905, 0.5412], ["O", 0.7146, 0.6964, 0.6221], ["Sc", 0.0552, 0.6742, 0.8466], ["O", 0.6725, 0.3226, 0.6801], ["O", 0.0623, 0.5748, 0.5694], ["Sc", 0.293, 0.3314, 0.584], ["N", 0.3944, 0.9421, 0.246], ["Ho", 0.5153, 0.2604, 0.7472], ["O", 0.3521, 0.0797, 0.4604], ["O", 0.2462, 0.1258, 0.606], ["O", 0.4112, 0.6605, 0.6785], ["Ho", 0.7784, 0.5985, 0.7796], ["N", 0.5591, 0.4765, 0.7427], ["Sc", 0.9026, 0.4691, 0.626], ["Sc", 0.8415, 0.2121, 0.4544], ["Sc", 0.921, 0.1213, 0.5952], ["O", 0.518, 0.058, 0.7306], ["Sc", 0.2582, 0.6514, 0.6158], ["O", 0.484, 0.4788, 0.3931], ["Sc", 0.0226, 0.6939, 0.5152], ["O", 0.504, 0.9324, 0.3528], ["N", 0.8284, 0.8109, 0.751], ["O", 0.9321, 0.4033, 0.3297], ["Ho", 0.0856, 0.3696, 0.6903], ["Sc", 0.8632, 0.3297, 0.8006], ["N", 0.8353, 0.671, 0.4854], ["Sc", 0.4148, 0.5339, 0.7455], ["Ho", 0.6487, 0.4968, 0.6585], ["O", 0.4909, 0.3992, 0.5962], ["O", 0.8728, 0.6158, 0.6862], ["O", 0.395, 0.117, 0.8207], ["O", 0.7518, 0.8123, 0.41], ["O", 0.279, 0.1864, 0.281], ["O", 0.6184, 0.7256, 0.5271], ["Ho", 0.5944, 0.7991, 0.6173], ["Sc", 0.2752, 0.7195, 0.2623], ["O", 0.5974, 0.4333, 0.282], ["O", 0.3153, 0.1114, 0.7093], ["N", 0.2716, 0.5058, 0.5728], ["Sc", 0.9794, 0.8971, 0.8107], ["O", 0.2214, 0.3838, 0.7609], ["N", 0.9569, 0.4453, 0.4634], ["O", 0.7442, 0.9686, 0.3254], ["Sc", 0.0115, 0.5477, 0.392], ["Sc", 0.128, 0.0306, 0.5411], ["Sc", 0.8208, 0.9886, 0.7407], ["Sc", 0.0713, 0.7076, 0.7145], ["N", 0.576, 0.9693, 0.8882], ["Ho", 0.4113, 0.6496, 0.5054], ["Ho", 0.6686, 0.132, 0.6615], ["O", 0.9993, 0.2415, 0.5195], ["O", 0.7514, 0.672, 0.3249], ["O", 0.2637, 0.2463, 0.5088], ["O", 0.0324, 0.013, 0.4643], ["Sc", 0.8028, 0.0677, 0.8767], ["N", 0.2114, 0.6146, 0.3454], ["O", 0.1089, 0.7608, 0.2622], ["O", 0.9349, 0.9651, 0.563], ["N", 0.1636, 0.7585, 0.4465], ["Sc", 0.1348, 0.0923, 0.6821], ["O", 0.2837, 0.8241, 0.6947], ["O", 0.9374, 0.2658, 0.8593], ["O", 0.0449, 0.9698, 0.333], ["O", 0.0852, 0.8859, 0.672], ["O", 0.6839, 0.2265, 0.503], ["N", 0.1067, 0.8185, 0.7869], ["Sc", 0.6295, 0.9049, 0.4069], ["O", 0.4782, 0.7569, 0.2595], ["O", 0.1234, 0.2448, 0.6364], ["Sc", 0.4577, 0.8276, 0.7316], ["Sc", 0.4078, 0.2835, 0.4453], ["H", 0.4099, 0.966, 0.2052], ["H", 0.6557, 0.5324, 0.2897], ["H", 0.0266, 0.6867, 0.2486], ["H", 0.5078, 0.6925, 0.2544], ["H", 0.3712, 0.1283, 0.8573], ["H", 0.8385, 0.6999, 0.8943], ["H", 0.5441, 0.992, 0.9236], ["H", 0.5783, 0.7324, 0.8004]]}, "structure_after_r2scan": {"lattice_angstrom": [[11.424, 0.0, 0.0], [-5.712, 9.894, 0.0], [0.0, 0.0, 24.386]], "sites_fractional": [["W", 0.2195, 0.633, 0.0615], ["Se", 0.8883, 0.3031, 0.9943], ["Se", 0.8909, 0.3044, 0.1317], ["W", 0.3889, 0.9695, 0.0628], ["Se", 0.0532, 0.6353, 0.9933], ["Se", 0.0557, 0.6357, 0.1307], ["W", 0.2226, 0.137, 0.0623], ["Se", 0.8895, 0.8045, 0.9946], ["Se", 0.8895, 0.8022, 0.1319], ["W", 0.3889, 0.4696, 0.0611], ["Se", 0.0554, 0.1357, 0.994], ["Se", 0.0578, 0.1384, 0.1318], ["W", 0.5561, 0.8026, 0.0622], ["Se", 0.221, 0.4682, 0.9923], ["Se", 0.2236, 0.4689, 0.13], ["W", 0.5557, 0.3048, 0.0631], ["Se", 0.2225, 0.9693, 0.994], ["Se", 0.2214, 0.97, 0.1309], ["W", 0.7227, 0.637, 0.0627], ["Se", 0.3894, 0.3024, 0.9934], ["Se", 0.3885, 0.3046, 0.131], ["W", 0.8912, 0.9705, 0.064], ["Se", 0.5572, 0.6375, 0.9932], ["Se", 0.5545, 0.6354, 0.1306], ["W", 0.7233, 0.1377, 0.0635], ["Se", 0.3873, 0.8006, 0.9944], ["Se", 0.3865, 0.7989, 0.1297], ["W", 0.8883, 0.4698, 0.0627], ["Se", 0.5564, 0.1391, 0.9955], ["Se", 0.5561, 0.1379, 0.1313], ["W", 0.0551, 0.8022, 0.0624], ["Se", 0.7222, 0.4704, 0.9941], ["Se", 0.7226, 0.4706, 0.1317], ["W", 0.0563, 0.3031, 0.0622], ["Se", 0.727, 0.972, 0.9955], ["Se", 0.7216, 0.9693, 0.1318], ["O", 0.9124, 0.0196, 0.6725], ["Sc", 0.3007, 0.8927, 0.5027], ["O", 0.4355, 0.7128, 0.4158], ["O", 0.1021, 0.0879, 0.7669], ["O", 0.156, 0.5451, 0.2276], ["Ho", 0.2995, 0.9842, 0.6285], ["Sc", 0.5637, 0.9668, 0.2784], ["N", 0.7315, 0.0067, 0.4767], ["O", 0.9947, 0.2199, 0.2798], ["Sc", 0.6868, 0.6076, 0.4028], ["O", 0.7851, 0.4969, 0.3943], ["Sc", 0.5677, 0.2908, 0.5599], ["N", 0.1513, 0.8778, 0.5524], ["O", 0.8826, 0.2854, 0.6366], ["O", 0.6849, 0.1687, 0.2798], ["O", 0.251, 0.3934, 0.3205], ["O", 0.3807, 0.8851, 0.8018], ["Sc", 0.1154, 0.1801, 0.324], ["Sc", 0.0646, 0.224, 0.8032], ["Sc", 0.4101, 0.3434, 0.3228], ["Sc", 0.549, 0.0746, 0.8194], ["O", 0.565, 0.4062, 0.4895], ["N", 0.7498, 0.4638, 0.5732], ["O", 0.9335, 0.5144, 0.7854], ["Sc", 0.879, 0.8226, 0.6652], ["N", 0.4673, 0.7033, 0.7956], ["Sc", 0.4831, 0.0813, 0.3993], ["O", 0.6996, 0.1829, 0.3908], ["Sc", 0.2798, 0.967, 0.7604], ["O", 0.718, 0.0752, 0.798], ["O", 0.6338, 0.9256, 0.6964], ["O", 0.2247, 0.2022, 0.3965], ["O", 0.7035, 0.0204, 0.5956], ["Sc", 0.3052, 0.7873, 0.3883], ["Sc", 0.0854, 0.4451, 0.5193], ["Ho", 0.1424, 0.9635, 0.4122], ["O", 0.9382, 0.2289, 0.7476], ["Sc", 0.3144, 0.5256, 0.3844], ["O", 0.4952, 0.2547, 0.3721], ["O", 0.4704, 0.9405, 0.457], ["Sc", 0.5962, 0.0234, 0.5285], ["O", 0.2858, 0.9544, 0.3575], ["O", 0.6601, 0.2832, 0.8086], ["O", 0.2055, 0.6748, 0.8781], ["Sc", 0.8276, 0.8635, 0.3362], ["Sc", 0.7648, 0.4349, 0.4771], ["Sc", 0.8162, 0.8841, 0.4914], ["N", 0.4004, 0.815, 0.5636], ["O", 0.2161, 0.4537, 0.4551], ["Sc", 0.3947, 0.7742, 0.8605], ["N", 0.886, 0.7041, 0.8546], ["O", 0.9644, 0.2, 0.3954], ["O", 0.0828, 0.5602, 0.6732], ["Sc", 0.0964, 0.4291, 0.2902], ["Sc", 0.1008, 0.2234, 0.4539], ["Ho", 0.2217, 0.9761, 0.2779], ["Sc", 0.8366, 0.1772, 0.3277], ["O", 0.9049, 0.0174, 0.8334], ["O", 0.5122, 0.1094, 0.5971], ["Ho", 0.6981, 0.34, 0.3275], ["Sc", 0.6685, 0.5889, 0.5414], ["O", 0.7031, 0.6993, 0.622], ["Sc", 0.0468, 0.6633, 0.8411], ["O", 0.6721, 0.3297, 0.6818], ["O", 0.0528, 0.5768, 0.5687], ["Sc", 0.2851, 0.3363, 0.583], ["N", 0.3804, 0.9369, 0.2455], ["Ho", 0.5103, 0.2663, 0.7458], ["O", 0.3422, 0.0805, 0.4608], ["O", 0.2387, 0.1314, 0.6053], ["O", 0.4044, 0.6663, 0.678], ["Ho", 0.7779, 0.595, 0.7747], ["N", 0.5554, 0.4833, 0.7411], ["Sc", 0.8911, 0.47, 0.6273], ["Sc", 0.8289, 0.2109, 0.4552], ["Sc", 0.912, 0.1246, 0.598], ["O", 0.5093, 0.0624, 0.7317], ["Sc", 0.2488, 0.655, 0.6152], ["O", 0.4712, 0.4758, 0.3929], ["Sc", 0.0108, 0.6946, 0.5156], ["O", 0.4914, 0.9323, 0.3533], ["N", 0.8228, 0.8096, 0.7478], ["O", 0.9196, 0.3994, 0.3288], ["Ho", 0.0769, 0.3728, 0.69], ["Sc", 0.8456, 0.3126, 0.798], ["N", 0.8207, 0.6692, 0.4854], ["Sc", 0.4098, 0.5409, 0.7436], ["Ho", 0.6415, 0.5009, 0.6574], ["O", 0.4842, 0.4044, 0.5956], ["O", 0.8665, 0.6195, 0.6829], ["O", 0.3825, 0.1243, 0.8188], ["O", 0.74, 0.812, 0.4109], ["O", 0.2688, 0.1825, 0.2814], ["O", 0.6045, 0.7258, 0.5278], ["Ho", 0.5821, 0.8003, 0.6178], ["Sc", 0.2637, 0.7168, 0.2608], ["O", 0.5894, 0.4316, 0.2826], ["O", 0.3186, 0.1178, 0.7039], ["N", 0.2656, 0.512, 0.5711], ["Sc", 0.9725, 0.8912, 0.8059], ["O", 0.2158, 0.3878, 0.7576], ["N", 0.9435, 0.4417, 0.4631], ["O", 0.7303, 0.9661, 0.3256], ["Sc", 0.9973, 0.5427, 0.3915], ["Sc", 0.1155, 0.0324, 0.5425], ["Sc", 0.8065, 0.9877, 0.7444], ["Sc", 0.0689, 0.7176, 0.7078], ["N", 0.5711, 0.969, 0.8877], ["Ho", 0.4019, 0.6591, 0.5048], ["Ho", 0.66, 0.1342, 0.6627], ["O", 0.988, 0.241, 0.5207], ["O", 0.7422, 0.6728, 0.3257], ["O", 0.2538, 0.2483, 0.5082], ["O", 0.0201, 0.0126, 0.4662], ["Sc", 0.7901, 0.0698, 0.872], ["N", 0.1993, 0.613, 0.3437], ["O", 0.098, 0.7601, 0.2624], ["O", 0.9224, 0.9635, 0.5669], ["N", 0.1522, 0.7582, 0.4468], ["Sc", 0.1341, 0.1003, 0.6833], ["O", 0.2793, 0.8319, 0.6914], ["O", 0.9353, 0.2635, 0.8574], ["O", 0.0348, 0.9674, 0.3348], ["O", 0.081, 0.8952, 0.6709], ["O", 0.6699, 0.2253, 0.5029], ["N", 0.0974, 0.8089, 0.7821], ["Sc", 0.6175, 0.9041, 0.4072], ["O", 0.4683, 0.7558, 0.2593], ["O", 0.1174, 0.2513, 0.6365], ["Sc", 0.4481, 0.835, 0.7314], ["Sc", 0.3967, 0.2843, 0.4452], ["H", 0.4064, 0.9821, 0.2078], ["H", 0.6477, 0.5305, 0.2899], ["H", 0.0073, 0.6854, 0.2604], ["H", 0.499, 0.6916, 0.2621], ["H", 0.3531, 0.1479, 0.8516], ["H", 0.8286, 0.6932, 0.8883], ["H", 0.5458, 0.9852, 0.9259], ["H", 0.5675, 0.7326, 0.802]]}, "definitions": "The barrier for holes is the channel's valence edge less the insulator's, and that for electrons is the insulator's conduction edge less the channel's. By our own rule, the glass's valence edge passes over one filled level for every 20 anions, which in oxides usually puts it 0.2 to 0.7 eV under the highest, and with nitrogen can put it further. Its conduction edge passes over up to as many empty levels that are spread over fewer than ten atoms.", "run_times": ["r²SCAN and HSE06 on the channel in our DFT code, 2 runs (3 to 12 atoms): 24 to 45 s each on 16 vCPUs (AMD EPYC, Intel Xeon).", "melt, quench and vibrations of the glass with PET-MAD, 6 runs (106 atoms): 2,029 to 2,406 s each on 4 vCPUs (AMD EPYC).", "r²SCAN relaxation of the glass in our DFT code, 6 runs (106 atoms): 216 to 1,196 s each on 16 vCPUs (AMD EPYC, Intel Xeon).", "levels of the glass in our DFT code, once with HSE06 and twice with dielectric-dependent PBE0, 6 runs (106 atoms): 260 to 444 s each on 16 vCPUs (AMD EPYC).", "melt and quench of the film with PET-MAD, 16 runs (139 atoms): 805 to 3,148 s each on 4 vCPUs (AMD EPYC, Intel Xeon).", "relaxation of the sheet on the film with PET-MAD and D3, 16 runs (175 atoms): 411 to 931 s each on 4 vCPUs (AMD EPYC).", "r²SCAN+rVV10 relaxation of the stack in our DFT code, 16 runs (175 atoms): 119 to 485 s each on 16 vCPUs (AMD EPYC, Intel Xeon)."]}